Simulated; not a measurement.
{"formula": "C6H4Br2O2S", "space_group": "Cc", "property": "band gap", "method": {"name": "HSE06, without phonons or spin–orbit coupling, but for the values that name the coupling", "program": "dft", "known_error": ""}, "notes": ["Coordinates of k are in the reciprocal axes of the conventional cell."], "values": {"band_gap_eV": 3.99, "gap_type": "indirect", "valence_top_at": "zone-boundary point k = (0.5, 0.5, 0)", "conduction_bottom_at": "zone-boundary point k = (1, 0, 0)", "least_direct_gap_eV": 4.1, "least_direct_gap_at": "zone-boundary point k = (1, 0, 0)", "band_gap_with_spin_orbit_eV": 3.99}, "structure": {"cell": {"a": 24.997, "b": 4.95, "c": 15.543, "beta": 123.88}, "sites": [["C", "4a", 0, -0.006, 0], ["C", "4a", 0.0039, 0.2943, 0.3747], ["C", "4a", 0.0537, 0.0414, 0.9994], ["C", "4a", 0.0563, 0.1273, 0.4273], ["C", "4a", 0.1326, 0.3344, 0.7312], ["C", "4a", 0.1455, 0.2639, 0.0324], ["C", "4a", 0.1499, 0.3998, 0.2873], ["C", "4a", 0.1624, -0.0012, 0.5043], ["C", "4a", 0.2406, 0.2267, 0.8362], ["C", "4a", 0.2454, 0.3975, 0.9143], ["C", "4a", 0.2949, 0.0751, 0.8727], ["C", "4a", 0.3031, 0.3681, 0.0076], ["H", "4a", 0.0958, 0.3624, 0.6492], ["H", "4a", 0.1083, 0.3103, 0.2814], ["H", "4a", 0.1157, 0.19, 0.7646], ["H", "4a", 0.1246, 0.405, 0.9673], ["H", "4a", 0.1692, 0.2609, 0.2564], ["H", "4a", 0.1826, 0.1423, 0.5686], ["H", "4a", 0.188, 0.3538, 0.1001], ["H", "4a", 0.1965, 0.0323, 0.9827], ["O", "4a", 0.1002, 0.2211, 0.0611], ["O", "4a", 0.1054, 0.1159, 0.4145], ["O", "4a", 0.1881, 0.2217, 0.7375], ["O", "4a", 0.1974, 0.4371, 0.397], ["S", "4a", 0.3522, 0.1359, 0.0018], ["S", "4a", 0.4511, 0.2501, 0.9116], ["Br", "4a", 0.3094, 0.1633, 0.2944], ["Br", "4a", 0.3287, 0.4484, 0.6299], ["Br", "4a", 0.4824, 0.3454, 0.5902], ["Br", "4a", 0.4875, 0.0491, 0.2741]], "relaxed_in": "r²SCAN+rVV10", "starting_structure": "a measured one from the Crystallography Open Database"}, "ground_state": {"method": "r²SCAN+rVV10", "program": "dft", "energy_above_hull_meV_per_atom": 357, "band_gap_eV": 3.15, "magnetic_order": "none"}, "notes_on_the_results": {"notes": ["Spin–orbit coupling doesn't change the gap in r²SCAN on this structure, and so is taken not to change HSE06's."]}, "run_times": {"this_property": ["HSE06 single point with band energies (60 atoms, 12 k-points, bands at 3 k-points): 65 s on 32 vCPUs (Intel Xeon).", "r²SCAN single point, 2 runs (60 atoms): 26 s (24 k-points) and 45 s (48 k-points) on 16 vCPUs (Intel Xeon).", "r²SCAN single point with band energies, 3 runs (60 atoms, 24 k-points): from 48 s (bands at 25 k-points) to 2.5 min (bands at 60 k-points) on 16 vCPUs (Intel Xeon), summing to 4.4 min.", "r²SCAN+SOC single point with band energies (60 atoms, 24 k-points, with a search for the band edges over many further k-points): 4.7 min on 16 vCPUs (Intel Xeon).", "Together these used 3.3 vCPU-hours.", "Of these, the runs added for a study of the band edges with spin–orbit coupling (methods run: r²SCAN, r²SCAN+SOC) used 2.7 vCPU-hours.", "A calculation may also rest on runs that weren't added for it."]}}